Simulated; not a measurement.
{"formula": "Pb2ZrTiO6", "space_group": "P4mm", "property": "elastic stiffness", "method": {"name": "r²SCAN, from the stresses under small strains with the atoms relaxed, at 0 K", "program": "dft", "known_error": "In our tests of r²SCAN on semiconductors and insulators without moments, the bulk modulus was typically 6% from the measured one (167 crystals), and the shear modulus 4%, mostly too high (57)."}, "notes": ["The values leave out spin–orbit coupling.", "The remaining notes are on the crystal's structure and ground state.", "The gap in r²SCAN is typically 20 to 30% too narrow, by our tests."], "caution": "Some of these results are doubtful; see the notes after them.", "structure": {"cell": {"a": 3.999, "c": 8.565}, "sites": [["Pb", "1a", 0, 0, 0], ["Pb", "1a", 0, 0, 0.4698], ["Zr", "1b", 0.5, 0.5, 0.711], ["Ti", "1b", 0.5, 0.5, 0.2056], ["O", "1b", 0.5, 0.5, 0.4109], ["O", "1b", 0.5, 0.5, 0.9393], ["O", "2c", 0.5, 0, 0.1733], ["O", "2c", 0.5, 0, 0.6519]], "relaxed_in": "r²SCAN", "starting_structure": "a calculated one from the Materials Project"}, "values": {"bulk_modulus_GPa": null, "shear_modulus_GPa": null, "young_modulus_GPa": null, "poisson_ratio": null, "elastically_stable": null, "elastic_constants_GPa": null, "density_g_per_cm3": 7.88}, "ground_state": {"method": "r²SCAN", "program": "dft", "energy_above_hull_meV_per_atom": 37, "magnetic_order": "none"}, "notes_on_the_results": {"notes": ["Two cells with opposite strains lie on average 0.23 meV per atom lower than they would if their stress were linear in the strain, so the stresses give no reliable elastic constants. That happens where the structure is a shallow saddle at 0 K, so that a small strain of either sign tips its atoms off their places.", "A linear fit to the stresses all the same gives, in GPa, C₁₁ = 230, C₁₂ = 88.2, C₁₃ = 88.1, C₃₃ = 89.2, C₄₄ = 15.6, C₆₆ = 89.2 (atoms relaxed under strains of about 1%, x along a and y in the plane of a and b). Hill's mean of those gives a bulk modulus of 105 GPa and a shear modulus of 33.5 GPa. These numbers may be far off, and don't count as results.", "The remaining notes are on the crystal's structure and ground state.", "Another structure of this formula, one from the Materials Project in space group P4mm too but with its atoms arranged differently, lies 16 meV per atom below the crystal."]}, "run_times": {"this_property": ["r²SCAN relaxation in a fixed cell for the elastic constants, 2 runs (10 atoms, 128 k-points): 25 s (8 steps) and 36 s (9 steps) on 16 vCPUs (AMD EPYC).", "r²SCAN relaxation in a fixed cell for the elastic constants, 3 runs (10 atoms, 128 k-points): from 30 s (3 steps) to 71 s (7 steps) on 4 vCPUs (Intel Xeon), summing to 2.9 min.", "Together these used 28 vCPU-minutes."]}}